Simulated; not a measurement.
{"formula": "IrPSeS3", "space_group": "C2/m", "property": "electric field gradients and quadrupole couplings", "method": {"name": "r²SCAN+rVV10", "program": "dft", "known_error": "These runs use's own PAW data, which differ from the ground state's."}, "notes": ["The gradients are for atoms at rest. Vzz is the tensor's principal value of largest size. A coupling is the size of eQVzz/h, for the isotope's tabulated quadrupole moment Q (Stone, IAEA, INDC(NDS)-0833, 2021). A site's number counts its element's sites in the structure's order.", "Spin–orbit coupling is left out, which can move the gradients at and beside Ir. In our tests it moved some heavy elements' by next to nothing, and Bi's in Bi₂Se₃ by over half.", "The remaining notes are on the crystal's structure and ground state.", "The gap in r²SCAN+rVV10 is typically 20 to 30% too narrow, by our tests."], "caution": "Some of these results are doubtful; see the notes after them.", "structure": {"cell": {"a": 11.474, "b": 7.393, "c": 5.896, "beta": 93.92}, "sites": [["Ir", "4g", 0, 0.2427, 0], ["P", "4i", 0.2068, 0, 0.8589], ["Se", "4i", 0.4001, 0, 0.7933], ["S", "4i", 0.1129, 0, 0.1641], ["S", "8j", 0.1431, 0.2364, 0.7251]], "relaxed_in": "r²SCAN+rVV10", "starting_structure": "a calculated one from the Open Quantum Materials Database"}, "values": {"sites": {"Ir": {"Vzz_1e21_V_per_m2": 5.32, "asymmetry": 0.32, "Vzz_axis": "at 49° to its shortest bond (to S)", "isotope": "191Ir", "quadrupole_coupling_size_MHz": 105, "highest_NQR_line_MHz": 53.4}, "P": {"Vzz_1e21_V_per_m2": 2.98, "asymmetry": 0.85}, "Se": {"Vzz_1e21_V_per_m2": 32.1, "asymmetry": 0.5}, "S1": {"Vzz_1e21_V_per_m2": 12.9, "asymmetry": 0.67, "isotope": "33S", "quadrupole_coupling_size_MHz": 21.7, "highest_NQR_line_MHz": 11.6}, "S2": {"Vzz_1e21_V_per_m2": 16.2, "asymmetry": 0.99, "isotope": "33S", "quadrupole_coupling_size_MHz": 27.1, "highest_NQR_line_MHz": 15.6}}}, "ground_state": {"method": "r²SCAN+rVV10", "program": "dft", "energy_above_hull_meV_per_atom": 97, "magnetic_order": "none"}, "notes_on_the_results": {"notes": ["By Löwdin's projections in the DFT code, Ir's d orbitals hold 7.86 electrons, and dxy + dx²−y² − (dxz + dyz)/2 − dz² is −0.07, with z along the axis of Vzz. These counts move charge from anions to cations, so they compare only between sites with like neighbours, and to about 0.03 electron. A positive imbalance makes Vzz more positive, but uneven p orbitals, which aren't counted, often outweigh it.", "The gradient at Ir is less sure than the known error says.", "Where the asymmetry is near 1, Vzz's sign and axis say little."]}, "run_times": {"this_property": ["r²SCAN+rVV10 single point with electric field gradients (12 atoms, 160 k-points): 27 s on 4 vCPUs (Intel Xeon).", "r²SCAN+rVV10 single point (12 atoms, 160 k-points): 10 s on 16 vCPUs (AMD EPYC).", "Together these used 4.5 vCPU-minutes."]}}